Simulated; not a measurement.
{"subject": "Diffusion of one Ru adatom on Ti(0001)", "series": ["Adatoms on Ti(0001), in which the adatom changes", "Ru adatoms on metals' close-packed faces, in which the substrate's metal changes"], "substrate": "The cell has Ti₆₄ and one adatom, in 11.60 × 11.60 Å at 60°, and is 22.2 Å high. It was cut from the hcp crystal (a = 2.901 Å in PBEsol, and r²SCAN+rVV10's c/a of 1.580), with close-packed rows along x, and its lowest 32 atoms are held. In PBEsol the slab's moments of over 0.3 μB are all parallel. The clean slab was relaxed in each semilocal method, also from one random shake, which found nothing lower by over 0.02 eV. No other reconstruction was tried, whatever the real face does.", "method": {"PBEsol": "Plane-wave PAW in the DFT code, with a cutoff of 420 eV (the middle of a smooth one), 3 × 3 k-points centred on Γ, Gaussian smearing of 0.15 eV extrapolated to zero, and a dipole correction. Spin is collinear, with a free moment. Each site and saddle is converged to 0.03 eV/Å on DFT's own forces, and each saddle's DFT curvature along its path is negative or nearly zero, unless a doubt says otherwise. Forces had an SCF tolerance of 1e-6 eV an atom, which is looser than the default. Each energy had the default, and the program's search for lower electronic states. In a magnetic slab that search keeps the order of the slab's moments.", "r²SCAN+rVV10": "Converged in the same way at its own lattice constant (+0.9%), with a cutoff of 450 eV. Its points began at PBEsol's, and it had no search of its own for other sites or paths.", "RPBE": "Converged in the same way at its own lattice constant (+2.3%), with a cutoff of 420 eV. Its points began at PBEsol's, and it had no search of its own for other sites or paths.", "search": "The learned potential PET-MAD-S v1.6.0 and then PET-OMAD-S v1.0.0, corrected to this case's 27 PBEsol points, proposed the structures. From 6 unlike places it found 1 site and traced 1 path between sites, and 1 exchange with one surface atom, of which DFT followed the lowest if it came within about 0.6 eV of the hops. Every energy here is DFT's, but which sites a saddle joins, and the stability of each point in other directions, rest on that corrected potential. An exchange that DFT didn't follow can still end far below the adatom's lowest site.", "left_out": "The energies have no zero-point or thermal part, and no spin–orbit coupling. The cell is neutral, and the surface has no defects but those named."}, "known_errors": ["Against 87 measured barriers on flat faces, mostly of metals, r²SCAN+rVV10's median error is 26% (0.08 eV), more often too high than too low, which misses our mark of 20%. Between cases that share an adatom or a substrate and differ by over 0.1 eV, it has the right order in 169 of 186 pairs, with a mean error of 47% of the mean difference. The measurements have errors too, and those of different laboratories sometimes differ severalfold. On the 67 that all three have, the median errors are 25% in r²SCAN+rVV10, 26% in PBEsol and 19% in RPBE.", "Against 26 measured adsorption energies of metal atoms, nearly all on metals, r²SCAN+rVV10's median error is 26% (0.53 eV; always guessing the measured median gives 15%), and it binds too strongly in 21. That misses our mark of 10%.", "A harder search from other starts, begun on another potential, was made for 24 random cases of this sort. It changed none of 31 barriers by over 0.03 eV, and 2 more had a value in only one of the searches. Rearranged structures are only met by chance, and it met one over 0.1 eV below the usual search's lowest in 1 of those cases. In one its lowest site was 1.6 eV (20%) higher.", "In 15 random cases on flat metals, two more layers with a finer k-mesh and more vacuum changed barriers by a mean of 0.01 eV (2% of their mean size) and at most 0.03 eV, and adsorption energies by a mean of 0.04 eV (1% or less of their mean size) and at most 0.14 eV. In 1 case the larger cell gave no barrier. In one more the two cells' lowest sites were unlike structures, 2.8 eV apart.", "In 11 random cases on flat metals, a wider cell changed barriers by a mean of 0.01 eV (3% of their mean size) and at most 0.07 eV, and adsorption energies by a mean of 0.04 eV (1% of their mean size) and at most 0.11 eV. In one more the two cells' lowest sites were unlike structures, 1.1 eV apart."], "meanings": "An adsorption energy is from the clean slab and the free atom, and is negative where the atom binds. A barrier for hopping is the highest saddle on the lowest route that was found from the adatom's lowest site to a copy of it, less that site's energy. A structure counts as rearranged, and not as a site, if an atom of the slab has left its place, or if the adatom lies over 2 Å below where it would touch the slab from above (by covalent radii).", "doubts": ["Some of these results are doubtful; see the notes after them."], "energies_eV": {"barrier for hopping, in the easiest direction": {"PBEsol": 0.325, "r²SCAN+rVV10": 0.208, "RPBE": 0.263}, "adsorption energy": {"PBEsol": -7.965, "r²SCAN+rVV10": -6.458, "RPBE": -6.37}}, "agreement_between_methods": ["The barrier for hopping spans 0.117 eV among these 3 methods, or 44% of their mean size.", "The adsorption energy spans 1.595 eV among these 3 methods, or 23% of their mean size.", "They agree on the sign of each energy that more than one of them gives."], "rates_per_second": {"about": "At 25, 100, 250 and 400 °C, for crossing one copy of that saddle from the site that its barrier counts from, by transition-state theory with no tunnelling or recrossing. Every method takes PBEsol's prefactors, which treat the adatom alone, on a held slab, as a quantum harmonic oscillator. The prefactors haven't been checked against measurements, and an error of 0.1 eV in a barrier changes a rate 49-fold at 25 °C and 5.6-fold at 400 °C.", "hopping, in the easiest direction": {"prefactor": "2.4e12, 2.4e12, 2.4e12, 2.4e12 (from vibrations of 2.6, 2.6 and 6.6 THz at the site, and 2.9 and 6.5 THz across the saddle)", "PBEsol": "7.7e6, 9.7e7, 1.8e9, 8.8e9", "r²SCAN+rVV10": "7.3e8, 3.7e9, 2.4e10, 6.6e10", "RPBE": "8.6e7, 6.7e8, 7.0e9, 2.6e10", "fastest_over_slowest": "95, 38, 13, 7.5"}}, "routes_in_PBEsol": {"barrier for hopping, in the easiest direction": "Routes of this height span the whole plane. On the corrected potential one of them has 1 move, of 2.9 Å, and advances by (1.4, 2.5) Å."}, "sites_and_saddles_in_PBEsol": {"lowest site": {"place": "an fcc hollow (above no atom of the second layer)", "nearest_neighbours_A": "3 Ti at 2.32", "height_over_the_clean_slab's_outermost_atom_A": 1.53, "most_displaced_atom_of_the_slab": "Ti, by 0.16 Å", "adatom's_Hirshfeld_moment_muB_along_the_top_layer's": 0.0, "change_in_the_work_function_eV": -0.07, "atoms_around_the_adatom_A": "Ru 0.00 0.00 0.00; Ti -1.43 0.82 -1.64; Ti 1.43 0.82 -1.63; Ti 0.00 -1.66 -1.63; Ti 0.00 3.22 -1.43; Ti -2.79 -1.62 -1.43; Ti 2.80 -1.62 -1.43; Ti 0.00 1.71 -3.77; Ti 1.48 -0.86 -3.77; Ti -1.48 -0.86 -3.77"}, "saddle of the hop": {"energy_over_the_lowest_site_eV": 0.325, "place": "0.4 Å from an hcp hollow (above an atom of the second layer)", "nearest_neighbours_A": "1 Ti at 2.23, 2 Ti at 2.41", "height_over_the_clean_slab's_outermost_atom_A": 1.56, "most_displaced_atom_of_the_slab": "Ti, by 0.30 Å", "adatom's_Hirshfeld_moment_muB_along_the_top_layer's": -0.01, "change_in_the_work_function_eV": -0.06, "adatom's_rough_share_of_the_motion_along_the_path": 0.69, "atoms_around_the_adatom_A": "Ru 0.00 0.00 0.00; Ti 1.07 -0.62 -1.86; Ti -1.80 -0.55 -1.51; Ti -0.42 1.83 -1.51; Ti -0.36 -3.05 -1.40; Ti 2.46 1.83 -1.40; Ti -0.50 0.29 -3.85; Ti -3.35 1.94 -1.56"}}, "clean_surface": {"work_function_eV": {"PBEsol": 4.47, "r²SCAN+rVV10": 4.04, "RPBE": 4.0}, "top_layer's_d_band_centre_from_the_Fermi_level_eV": {"PBEsol": {"Ti": 1.05}}, "largest_Hirshfeld_moment_of_an_atom_muB": {"PBEsol": 0.77, "r²SCAN+rVV10": 1.68, "RPBE": 1.19}}, "free_atom": {"moment_muB": {"PBEsol": 4.0, "r²SCAN+rVV10": 4.0, "RPBE": 4.0}}, "notes_on_the_results": {"doubts": ["For the lowest site, saddle of the hop and clean slab, the program warned in PBEsol that it couldn't confirm the electronic state as the lowest."]}, "run_times": ["r²SCAN+rVV10 relaxation of a bulk metal in the DFT code (2 atoms): 12 s on 8 vCPUs (AMD EPYC).", "r²SCAN+rVV10 relaxation of a clean slab (64 atoms): 1,138 s on 16 vCPUs (AMD EPYC).", "PBEsol relaxation of a bulk metal in the DFT code (2 atoms): 9 s on 8 vCPUs (AMD EPYC).", "PBEsol relaxation of a clean slab, 2 runs (64 atoms): 132 to 874 s each on 16 vCPUs (AMD EPYC).", "search for sites and paths on the learned potential PET-MAD-S v1.6.0 (65 atoms): 259 s on 8 vCPUs (AMD EPYC).", "PBEsol single points that steer the search in the DFT code, 2 runs (65 atoms): 574 to 614 s each on 16 vCPUs (AMD EPYC).", "search for sites and paths on the learned potential PET-OMAD-S v1.0.0, corrected to the DFT points so far, 3 runs (65 atoms): 175 to 215 s each on 8 vCPUs (AMD EPYC, Intel Xeon).", "PBEsol points that settle a minimum, and its search for lower states, in the DFT code, 2 runs (65 atoms): 2,071 to 2,078 s each on 16 vCPUs (AMD EPYC).", "PBEsol points that settle a saddle, and its search for lower states, in the DFT code, 2 runs (65 atoms): 1,293 to 6,206 s each on 16 vCPUs (AMD EPYC).", "PBEsol single point of a clean slab, with the search for lower states, in the DFT code (64 atoms): 888 s on 16 vCPUs (AMD EPYC).", "PBEsol states of a free atom in the DFT code (1 atoms): 14 s on 8 vCPUs (AMD EPYC).", "PBEsol single points for the adatom's vibrations in the DFT code, 2 runs (65 atoms): 544 to 593 s each on 16 vCPUs (AMD EPYC).", "r²SCAN+rVV10 single point of a clean slab, with the search for lower states, in the DFT code (64 atoms): 332 s on 16 vCPUs (AMD EPYC).", "r²SCAN+rVV10 states of a free atom in the DFT code (1 atoms): 40 s on 8 vCPUs (AMD EPYC).", "r²SCAN+rVV10 points that settle a minimum, and its search for lower states, in the DFT code (65 atoms): 1,030 s on 16 vCPUs (AMD EPYC).", "r²SCAN+rVV10 points that settle a saddle, and its search for lower states, in the DFT code (65 atoms): 1,199 s on 16 vCPUs (AMD EPYC).", "RPBE relaxation of a bulk metal in the DFT code (2 atoms): 9 s on 8 vCPUs (AMD EPYC).", "RPBE relaxation of a clean slab, 2 runs (64 atoms): 93 to 278 s each on 16 vCPUs (AMD EPYC).", "RPBE single point of a clean slab, with the search for lower states, in the DFT code (64 atoms): 273 s on 16 vCPUs (AMD EPYC).", "RPBE states of a free atom in the DFT code (1 atoms): 16 s on 8 vCPUs (AMD EPYC).", "RPBE points that settle a minimum, and its search for lower states, in the DFT code (65 atoms): 728 s on 16 vCPUs (AMD EPYC).", "RPBE points that settle a saddle, and its search for lower states, in the DFT code (65 atoms): 1,043 s on 16 vCPUs (AMD EPYC)."]}